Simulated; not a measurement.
{"formula": "ScMn2", "space_group": "Cmcm", "property": "relaxed structure and ground state", "method": {"name": "r²SCAN+rVV10", "program": "dft", "in_general": "The crystal is relaxed with density functional theory in a plane-wave PAW code, using r²SCAN+rVV10, with spin. That is r²SCAN, a meta-GGA functional, with the nonlocal rVV10 term for dispersion forces. DFT starts from a learned potential's guess (PET-MAD or PET-OMat) where that lies near the starting structure, and from the starting structure too where the guess goes far. A few collinear magnetic orders are tried wherever a moment survives, and the relaxation keeps the starting symmetry unless such an order lowers it. All this is at 0 K, for perfectly ordered crystals, without zero-point energy, spin–orbit coupling or a Hubbard U.", "caveats": ["In our tests, without rVV10, r²SCAN made most magnetic metals' net moments too large, a few by over half. A weak moment can be several times too large, and even a large one may not be real."]}, "notes": ["In our tests, without rVV10, r²SCAN made most magnetic metals' net moments too large, a few by over half. A weak moment can be several times too large, and even a large one may not be real."], "caution": "Some of these results are doubtful; see the notes after them.", "structure": {"cell": {"a": 5.245, "b": 8.913, "c": 8.449}, "sites": [["Sc", "8f", 0, 0.3296, 0.0633], ["Mn", "4a", 0, 0, 0], ["Mn", "4c", 0, 0.8119, 0.25], ["Mn", "8g", 0.2489, 0.5685, 0.25]], "relaxed_in": "r²SCAN+rVV10", "starting_structure": "a calculated one from the Materials Project", "before_relaxation": {"space_group": "P6_3/mmc", "cell": {"a": 5.342, "c": 8.235}, "sites": [["Sc", "4f", "1/3", "2/3", 0.0659], ["Mn", "2a", 0, 0, 0], ["Mn", "6h", 0.829, 0.658, 0.25]]}}, "values": {"volume_Å3_per_atom": 16.46, "density_g_per_cm3": 5.21, "formation_energy_eV_per_atom": -0.136, "cohesive_energy_eV_per_atom": 3.85, "band_gap_eV": 0.0, "magnetic_order": "ferrimagnetic", "net_spin_moment_μB_per_formula_unit": 0.07, "largest_atomic_spin_moment_μB": 3.31}, "notes_on_the_results": {"notes": ["Relaxed ScMn₂: space group Cmcm, 12 atoms in the primitive cell, 16.46 Å³ per atom, 5.21 g/cm³", "The crystal began in space group P6_3/mmc with 12 atoms in the primitive cell, and lost some of that symmetry.", "Neighbours: Sc has 12 Mn at 2.93 to 3.10 Å and 4 Sc (1 at 3.15, 2 at 3.17 and 1 at 3.22 Å). Mn1 has 6 Mn (4 at 2.56 and 2 at 2.70 Å) and 6 Sc (2 at 2.99 and 4 at 3.08 Å) [icosahedron]. Mn2 has 6 Mn (2 at 2.53, 2 at 2.64 and 2 at 2.70 Å) and 6 Sc (2 at 2.93 and 4 at 3.06 Å) [icosahedron]. Mn3 has 6 Mn at 2.53 to 2.64 Å and 6 Sc (2 at 2.95, 2 at 3.09 and 2 at 3.10 Å) [icosahedron].", "DFT ends in this structure both from the starting structure and from a learned potential's guess.", "Formation energy: −0.136 eV per atom, from hcp Sc (space group P6_3/mmc, ferromagnetic in r²SCAN+rVV10, unlike the real metal; the moments lower it by about 40 meV per atom) and antiferromagnetic δ-Mn (space group Im-3m, lower in r²SCAN+rVV10 than its usual form).", "Cohesive energy: 3.85 eV per atom, from free atoms. The elements' own are Sc 4.21, Mn 3.46. The calculated values leave out spin–orbit coupling, which lowers the cohesive energy of this crystal by 0.01 eV per atom, to 3.84. That estimate has only the changes in the elements' own cohesive energies.", "Magnetism: ferrimagnetic, with a net moment of 0.07 μB per formula unit (μ₀M = 0.016 T). Its opposed Mn moments are equal, as in an antiferromagnet, and it counts as ferrimagnetic only because no symmetry relates their sites. Spins are opposed in all of the Mn2–Mn3 pairs at 2.53 Å and in all of the Mn1–Mn3 pairs at 2.56 Å. The moments within atomic spheres, whose radii are about 0.4 of each atom's shortest bond and so grow with it, are Sc 0.04, Mn1 −3.27, Mn2 −3.31, Mn3 3.28 μB.", "This is the lowest state found from 25 collinear starts. On the structure relaxed from parallel spins, rougher runs with fewer k-points give the states these energies in meV per Mn, by the share of Mn–Mn pairs that are opposed: 8/9 at 2.58 Å, none at 2.73 Å and none at 4.37 Å, −35; this order (2/3 at 2.58 Å, 2/3 at 2.73 Å and 2/3 at 4.37 Å), −27; 2/3 at 2.58 Å, 2/3 at 2.73 Å and 1/3 at 4.37 Å, −12.3; 2/3 at 2.58 Å, 1/3 at 2.73 Å and 1/3 at 4.37 Å, −3.2; 2/3 at 2.58 Å, none at 2.73 Å and none at 4.37 Å, 0. With each relaxed and with the full k-points, this state lies 82 meV per Mn below the state that parallel spins led to. The order that is lowest in the list was relaxed too, and ended clearly higher. Some spins of a parallel start turned over by themselves, so there is no relaxed parallel state to compare with. The list leaves out further states, from +17.2 up.", "By our own fit to the orders' energies, the Mn–Mn pairs at 2.58 Å favour opposed spins, yet this order has 1/3 of them parallel. So a non-collinear order, which this search leaves out, is likely to be lower.", "This order ends lower than in the list, after a relaxation that strains the crystal by up to 3.6% and shifts atoms by up to 0.16 Å.", "Band gap (r²SCAN+rVV10): none, so it is a metal. The density of states at the Fermi level, averaged over about 0.1 eV, is 0.76 per eV per atom. Its spin polarisation is 25%, in favour of the majority spin."]}, "run_times": {"this_calculation": ["r²SCAN+rVV10 single point, 6 runs (12 atoms, spin-polarised): from 20 s (245 k-points, light settings) to 2.5 min (75 k-points) on 4 vCPUs, summing to 5.3 min.", "r²SCAN+rVV10 relaxation, 19 runs (spin-polarised): from 7 s (12 atoms, 100 k-points, 5 steps) to 90 s (12 atoms, 245 k-points, 8 steps) on 16 vCPUs, summing to 11 min.", "r²SCAN+rVV10 single point, 9 runs (12 atoms, spin-polarised, light settings): from 10 s to 42 s (both of those: 245 k-points) on 4 vCPUs, summing to 3.7 min.", "r²SCAN+rVV10 single point, 57 runs (spin-polarised): from 5 s (12 atoms, 196 k-points, light settings) to 62 s (12 atoms, 245 k-points, light settings) on 16 vCPUs, summing to 15 min.", "r²SCAN+rVV10 single point with band energies (12 atoms, 500 k-points, bands at 193 k-points, spin-polarised): 23 s on 16 vCPUs (AMD EPYC).", "Together these used 7.7 vCPU-hours."]}}